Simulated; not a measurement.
{"formula": "USe2Br", "space_group": "Cmcm", "property": "Bader charges", "method": {"name": "r²SCAN+rVV10, with Bader's analysis of the density", "program": "our DFT code", "known_error": "In our tests on over 100 crystals, our DFT code's and VASP's mean charges of an element differed by 0.01 e in the median, and by about 0.3 e at most, in perchlorates, where our DFT code's match a calculation with all the electrons."}, "notes": ["A Bader charge is not an oxidation state: in a salt it's usually smaller, and in an alloy it also counts how the atoms share the space.", "Our own script averages the atoms' charges, and gives any maximum of the density on a bond between two like atoms of a non-metal or metalloid to those atoms.", "Electrons between the atoms, as in an electride, count as an atom's unless the density has a maximum there.", "The values leave out spin–orbit coupling.", "The remaining notes are on the crystal's structure and ground state.", "A partly filled 5f shell has several states in r²SCAN, and a calculation can end in one that is up to 0.1 eV per atom above the lowest, with another gap and another ranking of the magnetic orders.", "The ground state's moments on uranium are the spins alone, without the orbital moments that spin–orbit coupling brings. The real moments on uranium, and their order, may be quite different, or they may vanish.", "r²SCAN puts the filled 5f levels of uranium too high and the empty ones too low, which can close a gap.", "r²SCAN+rVV10 can give a metal moments that are too large, or that the real one lacks, and can choose the wrong order."], "caution": "The crystal's structure or ground state is in some doubt; see the notes after the results.", "structure": {"cell": {"a": 3.878, "b": 12.795, "c": 8.596}, "sites": [["U", "4c", 0, 0.2449, 0.25], ["Se", "8f", 0, 0.1502, 0.5682], ["Br", "4c", 0, 0.5797, 0.25]], "relaxed_in": "r²SCAN+rVV10", "starting_structure": "a calculated one from the Alexandria database"}, "values": {"mean_charges_e": {"U": 1.99, "Se": -0.73, "Br": -0.53}, "mean_basin_volumes_Å3": {"U": 19.1, "Se": 28.5, "Br": 30.5}}, "ground_state": {"method": "r²SCAN+rVV10", "program": "our DFT code", "energy_above_hull_meV_per_atom": 113, "magnetic_order": "antiferromagnetic", "kind_of_order_is_decided_in_this_method": false}, "notes_on_the_results": {"notes": ["The remaining notes are on the crystal's structure and ground state.", "The magnetic order is undecided, since the lowest states are too close to rank with confidence."]}, "run_times": {"this_property": ["Our DFT code, r²SCAN+rVV10 single point with Bader charges (16 atoms, 216 k-points, spin-polarised): 43 s on 16 vCPUs (AMD EPYC)."]}}